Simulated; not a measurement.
{"formula": "NbMn2P12", "space_group": "C2/c", "property": "relaxed structure and formation energy", "method": {"name": "r²SCAN", "program": "dft", "known_error": "On compounds other than oxides and halides in our tests, it missed measured formation enthalpies by 0.06 eV per atom and volumes by 1.6% on average. Its competing phases and elements may have used one too. Put on one zero, their energies agreed within 0.13 meV per atom in nine of ten, but about one magnetic run in fifty ended in another state."}, "notes": ["A learned potential took the relaxation's first steps, and DFT finished it. No distortion of lower symmetry was looked for, except any that an order of spins or orbitals brings, so the crystal may be unstable against one.", "The hull is built from a list of measured and predicted phases of these elements, in the same method. Most of those were relaxed by a learned potential and then loosely by DFT, which in a few left the potential's cell as it was.", "In our tests the cohesive energies of 22 transition metals missed by 0.4 eV per atom on average, and a compound carries its elements' errors in proportion.", "A label such as P1 counts that element's sites, in the structure's order.", "Our list of phases has no other structure of this formula, so none was compared.", "r²SCAN can choose the wrong magnetic order, or give one to a crystal that really has none."], "caution": "Some of these results are doubtful; see the notes after them.", "values": {"formation_energy_eV_per_atom": -0.394, "energy_above_hull_meV_per_atom": 0, "cohesive_energy_eV_per_atom": 3.96, "band_gap_eV": 0.25, "gap_is_direct": false, "least_direct_gap_eV": 0.38, "density_g_per_cm3": 4.25, "volume_Å3_per_atom": 14.95, "magnetic_order": "antiferromagnetic", "kind_of_order_is_decided_in_this_method": true, "net_moment_μB_per_formula_unit": 0.0, "dimensions_of_bonding": 3, "is_polar": false, "nearest_neighbours_Å": {"Mn–P": 2.19, "P–P": 2.19, "Nb–P": 2.57}, "neighbours": {"Nb": "8 P at 2.57 to 2.72 Å [NbP₈ square antiprism]", "Mn": "6 P at 2.19 to 2.31 Å and 1 Mn at 2.88 Å [MnP₆ octahedron, angles 83 to 98°]", "P1, P3 and P4": "2 P at 2.21 to 2.29 Å, 1 Mn at 2.27 to 2.31 Å and 1 Nb at 2.68 to 2.72 Å", "P2": "3 P (1 at 2.21, 1 at 2.26 and 1 at 2.29 Å) and 1 Nb at 2.57 Å", "P5": "2 Mn at 2.19 and 2.21 Å and 2 P at 2.21 Å", "P6": "3 P (1 at 2.19, 1 at 2.21 and 1 at 2.22 Å) and 1 Mn at 2.23 Å"}, "lowest_mixture_of_other_formulas": [{"formula": "MnP4", "space_group": "P-1", "share_of_atoms": 0.667, "formation_energy_eV_per_atom": -0.347, "structure_is_from": "the Materials Project"}, {"formula": "NbP2", "space_group": "C2/m", "share_of_atoms": 0.2, "formation_energy_eV_per_atom": -0.771, "structure_is_from": "the Materials Project"}, {"formula": "P", "share_of_atoms": 0.133}], "energy_above_that_mixture_meV_per_atom": -8}, "structure": {"cell": {"a": 16.126, "b": 5.79, "c": 10.662, "beta": 115.74}, "sites": [["Nb", "4e", 0, 0.1965, 0.25], ["Mn", "8f", 0.1816, 0.3106, 0.0469], ["P", "8f", 0.0333, 0.4484, 0.9297], ["P", "8f", 0.0637, 0.1481, 0.6664], ["P", "8f", 0.1188, 0.0492, 0.5083], ["P", "8f", 0.1572, 0.3276, 0.2434], ["P", "8f", 0.1788, 0.3254, 0.8381], ["P", "8f", 0.2264, 0.3219, 0.5739]], "relaxed_in": "r²SCAN", "before_relaxation": {"source": "a calculated one from the Materials Project", "space_group": "C2/c", "cell": {"a": 16.106, "b": 5.786, "c": 10.66, "beta": 115.68}, "sites": [["Nb", "4e", 0, 0.1969, 0.25], ["Mn", "8f", 0.1819, 0.3108, 0.0467], ["P", "8f", 0.0329, 0.448, 0.9295], ["P", "8f", 0.064, 0.1489, 0.6665], ["P", "8f", 0.1188, 0.0496, 0.5086], ["P", "8f", 0.1577, 0.3273, 0.2438], ["P", "8f", 0.1787, 0.3261, 0.8378], ["P", "8f", 0.2263, 0.3212, 0.5739]]}}, "notes_on_the_results": {"notes": ["The formation energy is relative to bcc Nb, antiferromagnetic δ-Mn (lower in r²SCAN than its usual form) and black P (measured enthalpies start from red P or else from white P, which lies higher).", "The relaxed crystal is itself among the listed phases, one from the Materials Project, and the Materials Project or the COD lists a sample in its space group.", "The band gap is indirect, from the zone-boundary point k = (1, 0, 0) to a point near k = (0, 0.39, 0). The least direct gap lies at a point near k = (0, 0.31, 0). Here k is in the reciprocal axes of the conventional cell.", "Calculated moments can open a gap as narrow as this crystal's in one that is really a metal, as r²SCAN's do in TaSe₂, though a real gap may also be wider."]}, "run_times": {"relaxation_and_ground_state": ["The learned potential PET-OMat, first guess at the structure, which DFT may not use (30 atoms): 13 s on 4 vCPUs (AMD EPYC).", "r²SCAN single point, 30 runs: from 10 s (30 atoms, 24 k-points, spin-polarised) to 78 s (30 atoms, 108 k-points, spin-polarised, light settings) on 16 vCPUs (AMD EPYC), summing to 20 min.", "r²SCAN relaxation, 4 runs (30 atoms, spin-polarised): from 49 s to 72 s (both of those: 36 k-points, 11 steps) on 16 vCPUs (AMD EPYC), summing to 4.0 min.", "r²SCAN single point (30 atoms, 108 k-points, spin-polarised, light settings): 1.7 min on 16 vCPUs (AMD EPYC).", "r²SCAN single point with band energies, 3 runs (30 atoms, 108 k-points, spin-polarised): from 61 s (bands at 15 k-points) to 2.2 min (bands at 104 k-points) on 16 vCPUs (AMD EPYC), summing to 4.7 min.", "Together these used 8.2 vCPU-hours."]}}